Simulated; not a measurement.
{"formula": "Cu2Au3Zn3", "space_group": "P-62m", "property": "orbital make-up of the electronic states", "method": {"name": "r²SCAN, with Löwdin's projections of the states", "program": "our DFT code", "known_error": "In our tests on 61 crystals, our DFT code and VASP agreed within 0.05 eV on a centre and 1 point on a share nine times in ten, but another choice of orbitals often changes a share by 10 to 60% of itself, and typically moves a centre by 0.1 eV, or by 0.3 for an early metal's d and 0.7 for a metal's p."}, "notes": ["Our DFT code projects the states on free atoms' orbitals, made orthogonal by Löwdin's method, and our own script averages over energy, so counts and shares are approximate.", "A shell's centre is the mean energy of the middle 80% of its filled states, over all its element's atoms, and its marks are the means around their 10% and 90% points. Its count includes its share of the bonds, so a formally empty shell has one too.", "In our tests against measurement (in arXiv:1505.05245 and arXiv:2007.11150), r²SCAN put the d states of Zn and Cd 1.6 to 3.2 eV too high.", "Energies are from the Fermi level, and states are counted down to −12 eV, or −17 for Zn 3d. A shell may have gaps between its marks, so its centre is a mean and needn't be a level. Weight in a distant band can pull a mark far out, and the centre too.", "Densities of states are of both spins, and are converged to about 5%, except beside narrow peaks and in dips. Those at the Fermi level are averaged over about 0.1 eV, so beside a steep edge they take in its tail.", "These states are calculated without spin–orbit coupling, which would split Au 5d."], "caution": "Some of these results are doubtful; see the notes after them.", "values": {"filled_shells": {"Cu 3d": {"electrons_per_atom": 9.8, "centre_eV": -2.87, "lower_mark_eV": -4.6, "upper_mark_eV": -2.1}, "Au 5d": {"electrons_per_atom": 9.8, "centre_eV": -5.17, "lower_mark_eV": -7.0, "upper_mark_eV": -3.3}, "Zn 3d": {"electrons_per_atom": 10.0, "centre_eV": -7.72, "lower_mark_eV": -8.1, "upper_mark_eV": -6.7}}, "states_at_the_fermi_level_per_eV_per_atom": 0.27, "mean_states_per_eV_per_atom_in_ranges_from_the_fermi_level": {"−1.5 to 0 eV": 0.29, "−0.3 to 0 eV": 0.28, "0 to 0.3 eV": 0.28, "0 to 1.5 eV": 0.23}, "shares_at_the_fermi_level_percent": {"Au 5d": 10, "Cu 3d": 7, "Zn 3d": 1, "the rest": 83}, "states_at_the_fermi_level_per_eV_per_atom_of_its_element": {"Cu 3d": 0.071, "Au 5d": 0.07, "Zn 3d": 0.004}}, "structure": {"cell": {"a": 7.035, "c": 2.852}, "sites": [["Cu", "2c", "1/3", "2/3", 0], ["Au", "3g", 0.3483, 0, 0.5], ["Zn", "3f", 0.7149, 0, 0]], "relaxed_in": "r²SCAN", "starting_structure": "a calculated one from the Alexandria database"}, "ground_state": {"method": "r²SCAN", "program": "our DFT code", "energy_above_hull_meV_per_atom": 38, "magnetic_order": "none"}, "notes_on_the_results": {"notes": ["Within 1.5 eV of the Fermi level the density of states, per eV and atom and averaged over about 0.1 eV, is highest (0.34) at −0.55 eV. Within 1.5 eV of the Fermi level it is lowest (0.20) at +1.40 eV.", "The rest of the states lies in shells that aren't named, such as most elements' outer s, or in no orbital, as between the atoms. At the Fermi level it is so large that the named shells are a poor description. Most metals' empty p shells aren't projected on, so their neighbours' counts and shares take in part of that weight."]}, "run_times": {"this_property": ["Our DFT code, r²SCAN single point with density of states (8 atoms, 432 k-points, 2,783-point k-mesh for the density of states): 64 s on 4 vCPUs (AMD EPYC)."]}}